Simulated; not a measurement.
{"formula": "Rb3CmO4", "space_group": "P2/c", "property": "relaxed structure and formation energy", "method": {"name": "r²SCAN", "program": "dft", "known_error": "On compounds of Pa to Cm in our tests, with or without rVV10, it missed over 50 measured formation enthalpies by 0.07 to 0.08 eV per atom and 147 volumes by 2.2% on average."}, "notes": ["DFT took every step of the relaxation. No distortion of lower symmetry was looked for, except any that an order of spins or orbitals brings, so the crystal may be unstable against one.", "The values with spin–orbit coupling rest on a further run, with no atom moved and the spins started along c. All the others leave it out. With Pa to Cm we haven't tested the coupling's effect on the formation energy against measurement, and it can differ much between functionals and between programs.", "The hull is built from a list of measured and predicted phases of these elements, in the same method. Most of those were relaxed by a learned potential and then loosely by DFT, which in a few left the potential's cell as it was.", "In our tests the cohesive energies of Th to Cm missed by up to 1 eV per atom.", "The density takes Cm's mass number as 247.", "A label such as Rb1 counts that element's sites, in the structure's order.", "The formation energy is relative to bcc Rb, antiferromagnetic distorted double hcp Cm and O₂ molecules.", "Our list of phases has no other structure of this formula, so none was compared.", "Nearly all the compounds of Cm from which the hull is built are copies of like elements' compounds, so a missing competing phase is likelier than usual.", "A partly filled 5f shell has several states in r²SCAN, and a calculation can end in one that is up to 0.1 eV per atom above the lowest, with another gap and another ranking of the magnetic orders.", "The moments on curium are the spins alone, without the orbital moment, which opposes the spin and is usually as large or larger. The real moments on curium, and their order, may be quite different, or they may vanish.", "Curium has no stable isotope, so this crystal is radioactive.", "r²SCAN can choose the wrong magnetic order, or give one to a crystal that really has none."], "caution": "Some of these results are doubtful; see the notes after them.", "structure": {"cell": {"a": 6.898, "b": 7.736, "c": 6.38, "beta": 109.58}, "sites": [["Rb", "2e", 0, 0.1154, 0.25], ["Rb", "2e", 0, 0.6405, 0.25], ["Rb", "2f", 0.5, 0.3862, 0.25], ["Cm", "2f", 0.5, 0.8929, 0.25], ["O", "4g", 0.3002, 0.2966, 0.576], ["O", "4g", 0.3239, 0.0829, 0.0238]], "relaxed_in": "r²SCAN", "before_relaxation": {"source": "a guess, made by putting other elements into another crystal's structure, with its cell estimated from like compounds, by learned potentials and a fit to DFT's volumes", "space_group": "P2/c", "cell": {"a": 6.889, "b": 7.817, "c": 6.304, "beta": 108.71}, "sites": [["Rb", "2e", 0, 0.1178, 0.25], ["Rb", "2e", 0, 0.6464, 0.25], ["Rb", "2f", 0.5, 0.3902, 0.25], ["Cm", "2f", 0.5, 0.8937, 0.25], ["O", "4g", 0.3034, 0.2922, 0.5736], ["O", "4g", 0.3274, 0.0851, 0.0115]]}}, "values": {"formation_energy_eV_per_atom": -1.963, "energy_above_hull_meV_per_atom": 0, "cohesive_energy_eV_per_atom": 4.14, "band_gap_eV": 0.58, "gap_is_direct": true, "least_direct_gap_eV": 0.58, "density_g_per_cm3": 5.88, "volume_Å3_per_atom": 20.05, "magnetic_order": "ferromagnetic", "kind_of_order_is_decided_in_this_method": false, "net_moment_μB_per_formula_unit": 5.0, "formation_energy_with_spin_orbit_eV_per_atom": -2.014, "band_gap_with_spin_orbit_eV": 0.64, "dimensions_of_bonding": 3, "is_polar": false, "nearest_neighbours_Å": {"Cm–O": 2.06, "Rb–O": 2.7}, "neighbours": {"Rb1": "6 O (2 at 2.77, 2 at 2.79 and 2 at 3.05 Å)", "Rb2": "6 O (2 at 2.70, 2 at 3.16 and 2 at 3.58 Å, the nearest two 159° apart)", "Rb3": "6 O (2 at 2.81, 2 at 2.85 and 2 at 2.94 Å)", "Cm": "6 O (2 at 2.06, 2 at 2.13 and 2 at 2.45 Å) [CmO₆ octahedron, uneven bonds, angles 77 to 97°]", "O1": "1 Cm at 2.06 Å and 5 Rb (4 at 2.70 to 2.94 and 1 at 3.58 Å)", "O2": "2 Cm at 2.13 and 2.45 Å (103° apart) and 4 Rb at 2.79 to 3.16 Å"}, "shortest_distances_of_other_pairs_Å": {"Cm–Cm": 3.59, "Rb–Rb": 3.64, "Rb–Cm": 3.82}, "lowest_mixture_of_other_formulas": [{"formula": "Rb2CmO3", "space_group": "C2/m", "share_of_atoms": 0.75, "formation_energy_eV_per_atom": -2.208, "structure_is_by_analogy": true}, {"formula": "Rb2O2", "space_group": "Immm", "share_of_atoms": 0.25, "formation_energy_eV_per_atom": -1.125, "structure_is_from": "the Materials Project"}], "energy_above_that_mixture_meV_per_atom": -26}, "notes_on_the_results": {"notes": ["Through its 6 O, Cm shares edges with 2 Cm. That count leaves out Rb.", "The relaxed crystal is itself among the listed phases, one built by analogy with a form of Rb₃PuO₄.", "The magnetic order is undecided, since the lowest states are too close to rank with confidence.", "The gap depends on the order: in r²SCAN and on the same k-points, another state, with opposed spins and no net moment, has a gap that is 0.06 eV wider.", "The band gap is direct, at the zone-boundary point k = (0, 0.5, 0). Both edges of the gap belong to the majority spin. r²SCAN puts the filled 5f levels of curium too high and the empty ones too low, so the real gap may be much wider than r²SCAN's, as it was by 1.5 to 2 eV in our tests of three dioxides. Here k is in the reciprocal axes of the conventional cell.", "Spin–orbit coupling changes the gap by at most a third, and on average narrows the direct gaps by under a third of the least one, so the bands are taken not to be inverted by it."]}, "run_times": {"relaxation_and_ground_state": ["r²SCAN single point (16 atoms, 36 k-points, spin-polarised): 64 s on 4 vCPUs (Intel Xeon).", "r²SCAN single point, 31 runs (spin-polarised): from 14 s (16 atoms, 72 k-points, light settings) to 2.7 min (64 atoms, 40 k-points) on 16 vCPUs, summing to 24 min.", "r²SCAN single point (64 atoms, 18 k-points, spin-polarised, light settings): 3.6 min on 32 vCPUs (Intel Xeon).", "r²SCAN relaxation (16 atoms, 60 k-points, spin-polarised, 8 steps): 99 s on 16 vCPUs (Intel Xeon).", "r²SCAN single point with band energies, 3 runs (16 atoms, spin-polarised): from 22 s (40 k-points, bands at 17 k-points) to 69 s (160 k-points, bands at 163 k-points) on 16 vCPUs, summing to 2.1 min.", "r²SCAN+SOC single point with band energies, 2 runs (16 atoms, 40 k-points): 2.0 min (bands at 17 k-points) and 7.4 min (with a search for the band edges over many further k-points) on 16 vCPUs (Intel Xeon).", "Together these used 12 vCPU-hours."]}}